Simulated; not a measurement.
{"formula": "Zn3In2S6", "space_group": "P3m1", "property": "relaxed structure and ground state", "method": {"name": "vdW-DF2", "program": "VASP 6.6.1", "in_general": "The crystal is relaxed with density functional theory in VASP, a plane-wave PAW code, using vdW-DF2, a nonlocal van der Waals functional, with spin. DFT starts from a learned potential's guess (PET-MAD or PET-OMat) where that lies near the starting structure, and from the starting structure too where the guess goes far. A few collinear magnetic orders are tried wherever a moment survives, and the relaxation keeps the starting symmetry unless such an order lowers it. All this is at 0 K, for perfectly ordered crystals, without zero-point energy, spin–orbit coupling or a Hubbard U. VASP gives the energies, forces and stresses, and our own optimiser moves the atoms and the cell, with the stress corrected for the finite cutoff."}, "values": {"volume_Å3_per_atom": 24.01, "density_g_per_cm3": 3.89, "formation_energy_eV_per_atom": -0.714, "band_gap_eV": 0.0, "magnetic_order": "none"}, "structure": {"cell": {"a": 4.007, "c": 18.994}, "sites": [["Zn", "1a", 0, 0, 0], ["Zn", "1a", 0, 0, 0.4242], ["Zn", "1b", "1/3", "2/3", 0.593], ["In", "1b", "1/3", "2/3", 0.1839], ["In", "1c", "2/3", "1/3", 0.7984], ["S", "1a", 0, 0, 0.239], ["S", "1a", 0, 0, 0.5597], ["S", "1a", 0, 0, 0.8784], ["S", "1b", "1/3", "2/3", 0.047], ["S", "1b", "1/3", "2/3", 0.388], ["S", "1b", "1/3", "2/3", 0.7273]], "relaxed_in": "vdW-DF2", "starting_structure": "a calculated one from the Materials Project", "before_relaxation": {"space_group": "P3m1", "cell": {"a": 3.906, "c": 18.784}, "sites": [["Zn", "1a", 0, 0, 0], ["Zn", "1a", 0, 0, 0.4266], ["Zn", "1b", "1/3", "2/3", 0.5981], ["In", "1b", "1/3", "2/3", 0.1764], ["In", "1c", "2/3", "1/3", 0.8028], ["S", "1a", 0, 0, 0.2313], ["S", "1a", 0, 0, 0.5636], ["S", "1a", 0, 0, 0.8804], ["S", "1b", "1/3", "2/3", 0.0429], ["S", "1b", "1/3", "2/3", 0.3894], ["S", "1b", "1/3", "2/3", 0.7323]]}}, "notes_on_the_results": {"notes": ["Relaxed Zn₃In₂S₆: space group P3m1, 11 atoms in the primitive cell, 24.01 Å³ per atom, 3.89 g/cm³", "Neighbours: Zn1, Zn2 and Zn3 have 4 S at 2.31 to 2.57 Å [ZnS₄ tetrahedron, angles 105 to 113°]. In1 has 4 S (3 at 2.54 and 1 at 2.60 Å) [InS₄ tetrahedron, angles 104 to 114°]. In2 has 6 S (3 at 2.68 and 3 at 2.77 Å) [InS₆ octahedron, angles 85 to 97°]. S1 has 3 In at 2.54 Å. S2 has 4 Zn (3 at 2.40 and 1 at 2.57 Å). S3 and S6 have 1 Zn at 2.31 to 2.55 Å and 3 In at 2.68 to 2.77 Å. S4 has 3 Zn at 2.48 Å and 1 In at 2.60 Å. S5 has 3 Zn at 2.41 Å. The shortest Zn–Zn distance is 3.95 Å.", "The strongest bonds, judged by their lengths, form layers, and the shortest contact between those is Zn–S at 3.52 Å.", "DFT ends in this structure both from the starting structure and from a learned potential's guess.", "Formation energy: −0.714 eV per atom, from hcp Zn (space group P6_3/mmc), tetragonal In (space group I4/mmm) and orthorhombic S₈ (space group Fddd).", "Magnetism: no moments. No lower state came from starting with parallel spins.", "Band gap (vdW-DF2): none, or under 0.05 eV, as the valence and conduction bands touch or nearly do. The density of states at the Fermi level, averaged over about 0.1 eV, is 0.03 per eV per atom."]}, "run_times": {"this_calculation": ["VASP, vdW-DF2 single point, 4 runs (11 atoms, light settings): from 39 s (25 k-points, spin-polarised) to 99 s (144 k-points, spin-polarised) on 16 vCPUs, summing to 4.5 min.", "The learned potential PET-OMat, finite-difference Hessian to precondition DFT's relaxation, 3 runs (11 atoms): 7 to 9 s each on 4 vCPUs (AMD EPYC), summing to 24 s.", "VASP, vdW-DF2 relaxation, 3 runs (11 atoms): from 3.5 min (36 k-points, 5 steps) to 8.2 min (144 k-points, 5 steps) on 16 vCPUs, summing to 18 min.", "VASP, vdW-DF2 single point with band energies (11 atoms, 225 k-points, bands at 220 k-points): 9.2 min on 16 vCPUs (Intel Xeon).", "Together these used 8.4 vCPU-hours."]}}